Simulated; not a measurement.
{"formula": "MnO(SO4)", "space_group": "Pnma", "property": "relaxed structure and formation energy", "method": {"name": "r²SCAN+U (U = 1.7 eV on Mn)", "program": "dft", "known_error": "On oxides and halides with a U in our tests, it missed measured formation enthalpies by 0.03 eV per atom and volumes by 1% on average. Its competing phases and elements may have used any of our builds. Put on one zero, their energies agreed within 0.13 meV per atom in nine of ten, but about one magnetic run in fifty ended in another state."}, "notes": ["A learned potential took the relaxation's first steps, and DFT finished it. No distortion of lower symmetry was looked for, except any that an order of spins or orbitals brings, so the crystal may be unstable against one.", "The hull is built from a list of measured and predicted phases of these elements, in the same method. Most of those were relaxed by a learned potential and then loosely by DFT, which in a few left the potential's cell as it was.", "The energies of the metals with a U, and of O₂, F₂ and Cl₂, each have a shift that is fitted to measured formation enthalpies.", "A label such as O1 counts that element's sites, in the structure's order.", "The formation energy is relative to Mn's fitted energy, orthorhombic S₈ and O₂'s fitted energy.", "Its gap is called direct or indirect in the zone of the magnetic cell, which is twice as large as the crystal's primitive cell and folds its bands.", "In our tests on oxides, the gap in r²SCAN with a U missed measured ones by 0.5 eV on average, and was about as often too wide as too narrow.", "r²SCAN+U can choose the wrong magnetic order, or give one to a crystal that really has none."], "caution": "Some of these results are doubtful; see the notes after them.", "structure": {"cell": {"a": 6.864, "b": 6.19, "c": 7.143}, "sites": [["Mn", "4c", 0.126, 0.25, 0.245], ["S", "4c", 0.3723, 0.25, 0.6268], ["O", "4c", 0.0554, 0.25, 0.9858], ["O", "4c", 0.196, 0.25, 0.5097], ["O", "4c", 0.3758, 0.25, 0.1827], ["O", "8d", 0.1252, 0.5639, 0.2546]], "relaxed_in": "r²SCAN+U (U = 1.7 eV on Mn)", "before_relaxation": {"source": "a guess, made by putting other elements into another crystal's structure, and relaxing or resizing it with learned potentials", "space_group": "Pnma", "cell": {"a": 6.843, "b": 6.362, "c": 7.35}, "sites": [["Mn", "4c", 0.1298, 0.25, 0.2397], ["S", "4c", 0.366, 0.25, 0.619], ["O", "4c", 0.0499, 0.25, 0.9887], ["O", "4c", 0.1962, 0.25, 0.4965], ["O", "4c", 0.3807, 0.25, 0.1768], ["O", "8d", 0.1371, 0.5671, 0.2397]]}}, "values": {"formation_energy_eV_per_atom": -1.495, "energy_above_hull_meV_per_atom": 118, "band_gap_eV": 0.78, "gap_is_direct": false, "least_direct_gap_eV": 0.88, "density_g_per_cm3": 3.65, "volume_Å3_per_atom": 10.84, "magnetic_order": "antiferromagnetic", "kind_of_order_is_decided_in_this_method": true, "net_moment_μB_per_formula_unit": 0.0, "dimensions_of_bonding": 3, "is_polar": false, "nearest_neighbours_Å": {"S–O": 1.47, "Mn–O": 1.77}, "neighbours": {"Mn": "6 O at 1.77 to 1.95 Å [MnO₆ octahedron, uneven bonds]", "S": "4 O (3 at 1.47 and 1 at 1.49 Å)", "O1": "1 S at 1.49 Å and 1 Mn at 1.91 Å (S–O–Mn 137°)", "O2": "1 S at 1.47 Å and 1 Mn at 1.95 Å (S–O–Mn 139°)", "O3": "2 Mn at 1.77 and 1.79 Å (149° apart)", "O4": "1 S at 1.47 Å and 1 Mn at 1.94 Å (S–O–Mn 140°)"}, "shortest_distances_of_other_pairs_Å": {"Mn–Mn": 3.43}, "lowest_mixture_of_other_formulas": [{"formula": "Mn2(SO4)3", "space_group": "P2_1/c", "share_of_atoms": 0.809, "formation_energy_eV_per_atom": -1.668, "structure_is_from": "the Materials Project"}, {"formula": "MnO2", "space_group": "P4_2/mnm", "share_of_atoms": 0.143, "formation_energy_eV_per_atom": -1.836, "structure_is_from": "the Materials Project"}, {"formula": "O2", "share_of_atoms": 0.048}], "energy_above_that_mixture_meV_per_atom": 118}, "notes_on_the_results": {"notes": ["Through its 6 O, Mn shares corners with 2 Mn (Mn–O–Mn 149°) and 4 S. Through its 4 O, S shares corners with 4 Mn.", "Another structure of this formula, one from the Materials Project in space group P-1, lies 23 meV per atom below the crystal. That structure has a formation energy of −1.518 eV per atom and 11.6 Å³ per atom, and is listed with 14 atoms in its primitive cell. On its own mesh of k-points, that structure's gap is 0.4 eV in r²SCAN+U (a full calculation may find another magnetic order, and a gap that differs by about 1 eV).", "Another structure of this formula, one from the Materials Project in space group C2/c, lies 13 meV per atom below the crystal.", "In rougher runs, whose k-points may differ, another magnetic order lies only 2.7 meV per Mn above the one that is given, and has a gap in r²SCAN+U that is about 0.3 eV narrower.", "Occupations of the d shells' natural orbitals, out of 1 for each spin, with U = 1.7 eV on Mn: Mn, majority 0.99 × 2, 0.98, 0.45, 0.36 and minority 0.36, 0.28, 0.24, 0.21, 0.09."]}, "run_times": {"relaxation_and_ground_state": ["The learned potential PET-OMat, first guess at the structure, which DFT may not use (28 atoms): 9 s on 4 vCPUs (AMD EPYC).", "r²SCAN+U single point, 3 runs (28 atoms): from 22 s (96 k-points, light settings) to 26 s (36 k-points, spin-polarised) on 4 vCPUs (AMD EPYC), summing to 71 s.", "r²SCAN+U single point, 37 runs (spin-polarised): from 12 s (28 atoms, 96 k-points, light settings) to 2.3 min (56 atoms, 4×4×4 k-mesh, light settings) on 16 vCPUs (AMD EPYC), summing to 21 min.", "r²SCAN+U search for the lowest filling of the orbitals (28 atoms, 8 k-points, spin-polarised, light settings): 32 s on 4 vCPUs (AMD EPYC).", "r²SCAN+U relaxation, 10 runs (spin-polarised): from 40 s (28 atoms, 120 k-points, 8 steps) to 1.8 min (56 atoms, 64 k-points, 9 steps) on 16 vCPUs (AMD EPYC), summing to 10 min.", "r²SCAN+U single point with band energies, 3 runs (56 atoms, 64 k-points, spin-polarised): from 37 s (bands at 8 k-points) to 2.1 min (bands at 101 k-points) on 16 vCPUs (AMD EPYC), summing to 3.7 min.", "Together these used 9.5 vCPU-hours."]}}